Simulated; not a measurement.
{"material": "amorphous SiO₂", "defect": "In in place of Si", "method": "These results are calculated by density functional theory, in the hybrid HSE06 unless a key names another functional. The film is modelled by 6 periodic cells, with no surface, which were chosen from 12 for a low energy, a wide gap and few dangling bonds. First the learned potential PET-MAD-S 1.6 quenched them from the melt at about 80 K/ps, with springs to keep hot anions from pairing. r²SCAN then aged each by keeping whichever of over 100 local disturbances lowered it, and r²SCAN+rVV10 relaxed it to zero stress. Plain r²SCAN then relaxed its atoms once more. Each site is a random Si atom of a cell. The film only relaxes about the defect, and isn't melted or annealed with it, so an impurity that was there during growth may be bonded otherwise. Our plane-wave PAW DFT code relaxed each charge at fixed volume and spin, first in r²SCAN (500 eV) from distorted starts and from the neighbouring charges' structures, and then in HSE06 (450 eV) from the best of those, at the k-point (¼, ¼, ¼), with Γ too for the band edges. Spin–orbit coupling and zero-point motion are left out. Charged cells have Kumagai and Oba's correction, and vertical levels that of Gake et al., both in our own code, with the film's dielectric constants from perturbation theory in r²SCAN, at Γ in one to three of its cells.", "known_error": "In our tests, mostly on vacancies, H and main-group guests in oxides and nitrides, a site's thermodynamic level in HSE06 moved by 0.05 eV in VASP at the same structures (root mean square), by 0.2 in a cell four times as large, and by 0.2 with 60% more starts, which moved a mean of six sites by 0.1. Most hardly moved, and a few by 1 eV or more. Those starts moved HSE06's vertical levels by 0.4 eV, and formation energies in both HSE06 and r²SCAN by 0.2, apart from two sites in Si₃N₄. Where we compared them, HSE06's gaps of such cells lay from about 1.5 eV under measured ones (SiO₂ and AlN) to about 1 over (Nb₂O₅), so whether a level near an edge is in a real film's gap isn't settled.", "check_against_measurements": "In HSE06, eleven vertical levels in amorphous oxides were 0.9 eV from measured absorption, photoemission and detrapping energies (root mean square), which misses our bar of 0.6, though an absorption also has the attraction that these leave out. The error in a change was 1.2 eV, against 2.1 for predicting none. HSE06's thermodynamic levels in two silicate glasses failed against redox potentials in melts: under 80% of pairs were in order, and changes were worse than predicting none. A melt compensates each charge and these cells don't, and the errors follow the defect's charge, by about 1 eV for each unit.", "warnings": ["Some of these results are doubtful; see the notes after them."], "definitions": "A level is the Fermi level at which two relaxed charges are equal in energy, whatever barrier lies between them. A vertical level keeps the atoms of its first charge, and has no attraction between electron and hole. Each method's edges are its own highest filled and lowest empty levels of the same cell with nothing added. They can be tail states, and they and the film's own traps can lie on the miscoordinated atoms that a fast quench leaves. U is the level at which a charge gains an electron less that at which it loses one. It is given only at sites where every carrier is on or beside the defect, and the spin on the In changes in both steps with no bond between anions made or broken, so its mean needn't be the difference of the mean levels. A carrier counts as spread if under about half of it lies in a sphere of 15 atoms' volume. So small a cell can't hold a shallow, hydrogen-like state. A state with no unpaired electron is spin-restricted. Each method has its own state of each charge, which is the lowest that it found, except that one with a spread carrier has to be 0.7 eV lower to count, and one with a carrier trapped elsewhere 0.5 eV. Charges that weren't tried can be lower, as the film itself can trap further carriers. A bond is any contact within 0.45 Å of the covalent radii's sum that no third atom bridges at over 80°. Formation energies have the Fermi level at the method's own valence edge, and exchange atoms with tetragonal In and Si. They leave out what the glass itself gained, where undoing the defect shows a gain. If the In held all the change, its formal valence would be the charge plus 4. An atom's spin or share is that in its Voronoi cell.", "charges_tried": ["0", "−1", "−2"], "charges_left_out_as_too_large_for_the_cell": ["−3"], "site": "6 of 6", "place_angstrom": [6.69, 2.12, 11.11], "bonds_of_the_Si_that_was_there_in_r2scan": "O at 1.58, O at 1.61, O at 1.62, O at 1.62 Å", "the_host_cells_atoms_by_number_of_bonds_in_r2scan": {"O": {"2": 72}, "Si": {"4": 36}}, "structure_before_relaxing_made_from_the_r2scan_host": {"lattice_angstrom": [[11.895, -0.315, -0.535], [-0.315, 11.763, -0.245], [-0.535, -0.245, 11.568]], "positions_angstrom": {"O1": [7.01, 2.31, 7.44], "O2": [3.79, 7.68, 5.48], "O3": [6.27, 6.72, 5.61], "O4": [5.13, 6.77, 0.76], "O5": [3.93, 9.84, 2.13], "O6": [6.2, 2.15, 0.77], "O7": [4.77, 0.91, 2.58], "O8": [8.99, 0.63, 6.83], "O9": [10.83, 5.07, 5.82], "O10": [11.4, 1.51, 8.77], "O11": [4.18, 3.23, 3.4], "O12": [0.66, 2.2, 5.0], "O13": [10.05, 10.08, 6.47], "O14": [0.04, 6.63, 8.41], "O15": [2.13, 10.5, 0.28], "O16": [8.41, 5.44, 6.81], "O17": [2.08, 1.24, 6.97], "O18": [3.14, 10.77, 6.29], "O19": [2.69, 3.73, 0.5], "O20": [10.22, 3.77, 8.01], "O21": [8.09, 3.7, -0.16], "O22": [11.34, 9.87, 0.41], "O23": [8.19, 1.07, -0.55], "O24": [7.39, 6.51, 1.95], "O25": [7.14, 1.1, 5.07], "O26": [2.71, 5.65, 10.67], "O27": [1.07, 5.8, 0.58], "O28": [11.13, 7.71, 5.82], "O29": [10.66, 0.18, 4.89], "O30": [2.34, 1.82, 2.39], "O31": [4.39, 5.68, 4.0], "O32": [10.57, 6.44, 10.13], "O33": [2.72, 7.92, 7.86], "O34": [10.15, 0.17, 10.63], "O35": [3.76, 1.35, 0.21], "O36": [8.92, 3.07, 5.81], "O37": [5.31, 3.92, 5.64], "O38": [3.78, 5.61, 7.1], "O39": [8.96, 4.37, 2.26], "O40": [5.44, 11.28, 0.52], "O41": [9.53, -0.34, 1.28], "O42": [0.64, 4.11, 9.96], "O43": [2.88, 8.02, 0.55], "O44": [6.59, 4.36, 3.34], "O45": [10.07, 8.13, 8.19], "O46": [5.7, 10.63, 5.77], "O47": [10.46, 4.79, 0.2], "O48": [4.04, 7.93, 10.1], "O49": [5.84, 2.22, 9.77], "O50": [2.49, 10.02, 9.41], "O51": [0.55, 3.34, 7.46], "O52": [8.44, 6.0, 4.28], "O53": [2.68, 3.6, 5.96], "O54": [6.37, 9.0, 1.28], "O55": [4.45, 3.1, 7.88], "O56": [3.46, 1.0, 4.77], "O57": [0.42, 8.62, 10.13], "O58": [10.0, 2.28, 0.91], "O59": [5.52, 7.82, 3.32], "O60": [1.1, 1.72, 0.12], "O61": [11.25, 7.17, 1.14], "O62": [8.12, 10.59, 4.76], "O63": [6.15, 10.86, 3.13], "O64": [8.51, 7.96, 6.07], "O65": [1.36, 9.08, 2.39], "O66": [5.13, 0.51, 7.88], "O67": [4.7, 9.65, 8.07], "O68": [0.16, 11.23, 9.79], "O69": [-0.16, 0.5, 3.05], "O70": [0.94, 11.39, 4.85], "O71": [10.65, 9.41, 2.6], "O72": [1.41, 6.48, 6.14], "Si73": [2.58, 0.16, 5.86], "Si74": [11.22, 7.31, 8.96], "Si75": [-0.22, 8.99, 2.05], "Si76": [2.59, 9.38, 1.37], "Si77": [11.45, 6.03, 0.0], "Si78": [4.05, 4.07, 6.67], "Si79": [5.48, 10.26, 1.8], "Si80": [9.93, 8.48, 6.62], "Si81": [5.12, 0.99, 1.01], "Si82": [1.14, 10.05, 10.3], "Si83": [6.65, 11.24, 4.6], "Si84": [9.39, 3.79, 0.82], "Si85": [8.01, 1.81, 6.27], "Si86": [10.57, 10.74, 1.59], "Si87": [7.88, 6.53, 5.71], "Si88": [9.61, 0.86, 0.18], "Si89": [4.62, 10.83, 6.95], "Si90": [1.51, 4.69, 11.2], "Si91": [9.32, 11.23, 5.64], "Si92": [5.01, 7.03, 4.63], "Si93": [6.11, 7.49, 1.82], "Si94": [2.91, 6.91, 6.63], "Si95": [7.85, 5.31, 2.94], "Si96": [2.47, 2.16, 0.8], "Si97": [-0.25, 3.35, 8.85], "Si98": [0.13, 0.71, 4.62], "Si99": [1.46, 2.62, 6.36], "Si100": [9.59, 4.33, 6.61], "Si101": [5.17, 4.27, 4.07], "Si102": [5.61, 2.02, 8.21], "Si103": [-0.3, 0.79, 10.53], "Si104": [3.52, 8.88, 8.88], "Si105": [3.64, 1.73, 3.36], "Si106": [3.45, 6.96, 11.27], "Si107": [-0.07, 6.61, 6.78], "In108": [6.69, 2.12, 11.11]}}, "gap_in_hse06_ev": 7.48, "gap_in_r2scan_ev": 6.37, "levels": [{"charges": "0/−1", "above_valence_edge_in_hse06_ev": 1.9, "below_conduction_edge_in_hse06_ev": 5.58, "above_valence_edge_in_r2scan_ev": 1.22, "notes_on_hse06": ["Here the spin changes on the atoms beside the In, and hardly on the In itself."]}, {"charges": "−1/−2", "above_valence_edge_in_hse06_ev": 7.34, "below_conduction_edge_in_hse06_ev": 0.14, "above_valence_edge_in_r2scan_ev": 6.25}], "vertical_levels": [{"from_charge": "0", "to_charge": "−1", "above_valence_edge_in_hse06_ev": 3.85, "below_conduction_edge_in_hse06_ev": 3.63}, {"from_charge": "−1", "to_charge": "0", "above_valence_edge_in_hse06_ev": 0.68, "below_conduction_edge_in_hse06_ev": 6.8}, {"from_charge": "−2", "to_charge": "−1", "above_valence_edge_in_hse06_ev": 4.34, "below_conduction_edge_in_hse06_ev": 3.15}], "states_in_hse06": [{"charge": "0", "unpaired_electrons": 1, "carriers": "on or beside the defect", "lowest_of_the_charges_tried_at_fermi_levels": "below 1.90 eV", "formation_energy_in_r2scan_ev": 7.92, "bonds_of_the_added_In": "O at 1.92, O at 1.94, O at 2.08, O at 2.13 Å", "atoms_with_most_spin": [{"atom": "O23", "spin": 0.55, "from_the_added_atom_angstrom": 2.1, "bonds": "Si at 1.64, In at 2.13 Å"}, {"atom": "O6", "spin": 0.41, "from_the_added_atom_angstrom": 2.1, "bonds": "Si at 1.63, In at 2.08 Å"}], "other_minima": [{"uncorrected_energy_over_this_in_hse06_ev": 0.26, "unpaired_electrons": 1}, {"uncorrected_energy_over_this_in_hse06_ev": 0.45, "unpaired_electrons": 1}], "unpaired_electrons_tried_in_either_method": [1], "starts": {"HSE06": 3, "r²SCAN": 11}, "largest_force_ev_per_angstrom": 0.035, "relaxed_positions_of_atoms_that_moved_over_0.15_angstrom": {"O6": [6.74, 2.01, 0.92], "O7": [5.01, 0.98, 2.58], "O8": [8.92, 0.6, 6.97], "O13": [9.95, 10.04, 6.68], "O18": [3.06, 10.66, 6.1], "O19": [2.85, 3.77, 0.44], "O21": [8.54, 4.31, -0.25], "O27": [1.32, 5.9, 0.57], "O28": [11.02, 7.7, 5.94], "O29": [10.68, 0.14, 5.1], "O30": [2.51, 1.73, 2.24], "O32": [10.62, 6.29, 10.25], "O34": [10.3, 0.35, 10.84], "O35": [4.14, 1.52, 0.2], "O39": [9.02, 4.44, 2.38], "O40": [5.61, 11.27, 0.51], "O45": [9.99, 8.02, 8.34], "O46": [5.66, 10.48, 5.67], "O47": [10.93, 4.71, 0.64], "O49": [5.4, 1.88, 9.68], "O58": [9.85, 2.34, 1.03], "O60": [1.45, 1.67, -0.09], "O61": [11.44, 7.24, 1.18], "O64": [8.4, 7.94, 6.24], "O65": [1.48, 9.18, 2.39], "O66": [4.97, 0.52, 7.5], "O69": [-0.32, 0.57, 3.13], "Si77": [11.67, 6.03, 0.13], "Si80": [9.83, 8.44, 6.79], "Si81": [5.45, 1.02, 1.02], "Si84": [9.56, 3.94, 0.95], "Si89": [4.53, 10.75, 6.78], "Si91": [9.29, 11.2, 5.8], "Si96": [2.74, 2.17, 0.69], "Si102": [5.4, 1.94, 8.1], "In108": [6.8, 2.67, 10.72]}}, {"charge": "−1", "unpaired_electrons": 0, "lowest_of_the_charges_tried_at_fermi_levels": "above 1.90 eV and below 7.34 eV", "formation_energy_in_r2scan_ev": 9.13, "correction_included_in_hse06_ev": 0.33, "bonds_of_the_added_In": "O at 1.95, O at 2.00, O at 2.03, O at 2.04 Å", "unpaired_electrons_tried_in_either_method": [0], "starts": {"HSE06": 1, "r²SCAN": 12}, "largest_force_ev_per_angstrom": 0.01, "relaxed_positions_of_atoms_that_moved_over_0.15_angstrom": {"O5": [4.08, 9.97, 2.02], "O6": [6.83, 2.2, 1.14], "O7": [5.03, 0.96, 2.69], "O13": [10.0, 10.03, 6.67], "O18": [3.09, 10.69, 6.1], "O19": [2.91, 3.82, 0.43], "O21": [8.59, 4.26, -0.27], "O22": [11.49, 9.93, 0.41], "O23": [8.86, 1.08, -1.01], "O26": [2.83, 5.72, 10.55], "O27": [1.35, 5.92, 0.57], "O29": [10.64, 0.13, 5.04], "O30": [2.55, 1.71, 2.1], "O32": [10.66, 6.31, 10.27], "O34": [10.86, 0.48, 11.22], "O35": [4.4, 1.63, 0.27], "O39": [9.04, 4.46, 2.37], "O40": [5.79, 11.4, 0.58], "O43": [3.03, 8.1, 0.52], "O45": [10.02, 8.01, 8.33], "O46": [5.67, 10.5, 5.67], "O47": [10.96, 4.74, 0.67], "O49": [5.52, 1.9, 9.7], "O56": [3.34, 0.97, 4.61], "O58": [9.93, 2.36, 1.07], "O60": [1.94, 1.65, -0.5], "O61": [11.51, 7.25, 1.2], "O62": [8.15, 10.51, 4.91], "O63": [6.33, 10.79, 3.13], "O64": [8.44, 7.93, 6.23], "O65": [1.55, 9.22, 2.38], "O66": [5.01, 0.55, 7.51], "O68": [0.05, 11.12, 9.74], "Si75": [-0.04, 9.09, 2.07], "Si76": [2.74, 9.48, 1.3], "Si77": [11.71, 6.04, 0.15], "Si79": [5.66, 10.31, 1.76], "Si80": [9.87, 8.43, 6.78], "Si81": [5.65, 1.17, 1.19], "Si84": [9.59, 3.94, 0.93], "Si88": [9.88, 0.98, 0.19], "Si89": [4.56, 10.8, 6.79], "Si90": [1.68, 4.74, 11.15], "Si91": [9.31, 11.19, 5.8], "Si96": [2.94, 2.21, 0.59], "Si102": [5.48, 1.96, 8.14], "Si103": [0.01, 0.84, 10.54], "Si105": [3.72, 1.69, 3.23], "In108": [7.02, 2.36, 10.85]}}, {"charge": "−2", "unpaired_electrons": 1, "carriers": "on or beside the defect", "lowest_of_the_charges_tried_at_fermi_levels": "above 7.34 eV", "formation_energy_in_r2scan_ev": 15.38, "correction_included_in_hse06_ev": 1.27, "bonds_of_the_added_In": "O at 2.02, O at 2.07, O at 2.12 Å", "atoms_with_most_spin": [{"atom": "In108", "spin": 0.6}], "other_minima": [{"uncorrected_energy_over_this_in_hse06_ev": 0.18, "unpaired_electrons": 1}], "unpaired_electrons_tried_in_either_method": [1], "starts": {"HSE06": 2, "r²SCAN": 15}, "largest_force_ev_per_angstrom": 0.041, "relaxed_positions_of_atoms_that_moved_over_0.15_angstrom": {"O1": [6.89, 1.89, 7.79], "O2": [3.68, 7.41, 5.5], "O4": [5.23, 6.94, 0.71], "O5": [3.92, 10.04, 2.07], "O6": [6.05, 2.43, 0.47], "O7": [5.0, 0.58, 2.37], "O8": [9.04, 0.52, 6.99], "O11": [4.76, 2.88, 3.51], "O17": [2.07, 1.03, 6.76], "O18": [3.0, 10.49, 5.9], "O19": [2.93, 3.79, 0.32], "O21": [8.56, 4.58, -0.14], "O22": [11.31, 10.06, 0.31], "O23": [8.33, 1.45, -0.87], "O24": [7.34, 6.78, 2.13], "O25": [7.12, 0.98, 5.3], "O26": [2.88, 5.78, 10.59], "O27": [1.34, 5.93, 0.51], "O28": [11.0, 7.6, 5.89], "O30": [2.76, 1.93, 2.22], "O31": [4.44, 5.45, 4.04], "O32": [10.63, 6.32, 10.22], "O33": [2.68, 7.75, 7.88], "O34": [10.27, 0.41, 10.82], "O35": [3.78, 1.28, -0.17], "O36": [8.73, 2.98, 6.15], "O37": [5.41, 3.86, 5.82], "O38": [3.68, 5.4, 7.21], "O39": [9.09, 4.69, 2.41], "O40": [5.56, 11.39, 0.14], "O41": [9.4, -0.17, 1.14], "O42": [0.81, 4.2, 9.88], "O44": [6.8, 4.52, 3.57], "O46": [5.66, 10.36, 5.54], "O47": [11.0, 4.77, 0.69], "O48": [4.05, 8.09, 10.05], "O49": [5.19, 0.94, 9.74], "O50": [2.34, 9.98, 9.21], "O52": [8.52, 6.26, 4.39], "O53": [2.79, 3.39, 5.95], "O54": [6.2, 9.26, 1.36], "O55": [4.43, 2.89, 8.01], "O56": [3.48, 0.82, 4.53], "O58": [9.82, 2.48, 1.04], "O59": [5.28, 7.79, 3.34], "O60": [1.27, 1.83, 0.13], "O61": [11.43, 7.34, 1.09], "O63": [6.39, 10.97, 3.04], "O64": [8.38, 8.01, 6.31], "O65": [1.37, 9.32, 2.32], "O66": [4.85, 0.39, 7.28], "O67": [4.55, 9.59, 7.85], "O69": [-0.37, 0.65, 3.0], "O70": [0.86, 11.36, 4.58], "O71": [10.56, 9.56, 2.45], "O72": [1.32, 6.33, 6.21], "Si73": [2.55, 0.02, 5.56], "Si75": [-0.21, 9.2, 1.96], "Si76": [2.64, 9.53, 1.31], "Si77": [11.7, 6.07, 0.11], "Si78": [4.1, 3.88, 6.78], "Si79": [5.38, 10.8, 1.71], "Si81": [5.42, 1.11, -0.17], "Si84": [9.56, 4.08, 0.97], "Si85": [7.92, 1.63, 6.57], "Si86": [10.43, 10.9, 1.44], "Si88": [9.5, 1.15, 0.11], "Si89": [4.47, 10.61, 6.59], "Si90": [1.72, 4.77, 11.1], "Si92": [4.93, 6.89, 4.61], "Si93": [6.05, 7.77, 1.87], "Si94": [2.84, 6.69, 6.69], "Si95": [7.92, 5.57, 3.04], "Si96": [2.74, 2.2, 0.63], "Si99": [1.51, 2.49, 6.3], "Si100": [9.52, 4.28, 6.74], "Si101": [5.38, 4.14, 4.2], "Si102": [5.35, 1.55, 8.28], "Si103": [-0.23, 0.9, 10.63], "Si105": [4.02, 1.5, 3.15], "Si106": [3.53, 7.12, 11.25], "In108": [6.72, 3.03, 10.59]}}], "notes_on_the_results": {"warnings": ["HSE06 often shares a hole between two O in silica, as at five of our six sites of Al there, where spin resonance finds it on one."]}}